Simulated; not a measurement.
{"material": "amorphous Al₂O₃", "defect": "As in place of O", "method": "These results are calculated by density functional theory, in the hybrid HSE06 unless a key names another functional. The film is modelled by 6 periodic cells, with no surface, which were chosen from 8 for a low energy and a wide gap. First the learned potential PET-MAD-S 1.6 quenched them from the melt at about 60 K/ps, with springs to keep hot anions from pairing. r²SCAN then aged each by keeping whichever of over 100 local disturbances lowered it, and r²SCAN+rVV10 relaxed it to zero stress. Plain r²SCAN then relaxed its atoms once more. Each site is a random O atom of a cell. The film only relaxes about the defect, and isn't melted or annealed with it, so an impurity that was there during growth may be bonded otherwise. Our plane-wave PAW DFT code relaxed each charge at fixed volume and spin, first in r²SCAN (500 eV) from distorted starts and from the neighbouring charges' structures, and then in HSE06 (450 eV) from the best of those, at the k-point (¼, ¼, ¼), with Γ too for the band edges. Spin–orbit coupling and zero-point motion are left out. Charged cells have Kumagai and Oba's correction, and vertical levels that of Gake et al., both in our own code, with the film's dielectric constants from perturbation theory in r²SCAN, at Γ in one to three of its cells.", "known_error": "In our tests, mostly on vacancies, H and main-group guests in oxides and nitrides, a site's thermodynamic level in HSE06 moved by 0.05 eV in VASP at the same structures (root mean square), by 0.2 in a cell four times as large, and by 0.2 with 60% more starts, which moved a mean of six sites by 0.1. Most hardly moved, and a few by 1 eV or more. Those starts moved HSE06's vertical levels by 0.4 eV, and formation energies in both HSE06 and r²SCAN by 0.2, apart from two sites in Si₃N₄. Where we compared them, HSE06's gaps of such cells lay from about 1.5 eV under measured ones (SiO₂ and AlN) to about 1 over (Nb₂O₅), so whether a level near an edge is in a real film's gap isn't settled.", "check_against_measurements": "In HSE06, eleven vertical levels in amorphous oxides were 0.9 eV from measured absorption, photoemission and detrapping energies (root mean square), which misses our bar of 0.6, though an absorption also has the attraction that these leave out. The error in a change was 1.2 eV, against 2.1 for predicting none. HSE06's thermodynamic levels in two silicate glasses failed against redox potentials in melts: under 80% of pairs were in order, and changes were worse than predicting none. A melt compensates each charge and these cells don't, and the errors follow the defect's charge, by about 1 eV for each unit.", "definitions": "A level is the Fermi level at which two relaxed charges are equal in energy, whatever barrier lies between them. A vertical level keeps the atoms of its first charge, and has no attraction between electron and hole. Each method's edges are its own highest filled and lowest empty levels of the same cell with nothing added. They can be tail states, and they and the film's own traps can lie on the miscoordinated atoms that a fast quench leaves. U is the level at which a charge gains an electron less that at which it loses one. It is given only at sites where every carrier is on or beside the defect, so its mean needn't be the difference of the mean levels. A carrier counts as spread if under about half of it lies in a sphere of 15 atoms' volume. So small a cell can't hold a shallow, hydrogen-like state. A state with no unpaired electron is spin-restricted. Each method has its own state of each charge, which is the lowest that it found, except that one with a spread carrier has to be 0.7 eV lower to count, and one with a carrier trapped elsewhere 0.5 eV. Charges that weren't tried can be lower, as the film itself can trap further carriers. A bond is any contact within 0.45 Å of the covalent radii's sum that no third atom bridges at over 80°. Formation energies have the Fermi level at the method's own valence edge, and exchange atoms with black As and O₂ molecules. They leave out what the glass itself gained, where undoing the defect shows a gain. An atom's spin or share is that in its Voronoi cell.", "charges_tried": ["+1", "0", "−1"], "site": "3 of 6", "place_angstrom": [9.52, 5.29, 1.0], "bonds_of_the_O_that_was_there_in_r2scan": "Al at 1.78, Al at 1.79, Al at 1.84 Å", "the_host_cells_atoms_by_number_of_bonds_in_r2scan": {"Al": {"4": 24, "5": 19, "6": 1}, "O": {"2": 4, "3": 59, "4": 3}}, "structure_before_relaxing_made_from_the_r2scan_host": {"lattice_angstrom": [[10.36, -0.039, 0.271], [-0.034, 10.699, -0.003], [0.277, 0.0, 10.578]], "positions_angstrom": {"Al1": [6.64, 3.49, 2.89], "Al2": [4.87, 0.6, 7.61], "Al3": [2.27, 4.06, 1.76], "Al4": [3.29, 3.56, 9.6], "Al5": [0.26, 8.84, 6.88], "Al6": [3.86, 2.22, 3.16], "Al7": [3.17, 7.87, 3.93], "Al8": [5.97, -0.2, 2.23], "Al9": [10.06, 8.43, 10.14], "Al10": [8.07, 2.17, 9.55], "Al11": [4.71, -0.04, 4.65], "Al12": [8.14, 10.13, 8.16], "Al13": [0.46, 6.26, 5.13], "Al14": [3.46, 5.35, 4.43], "Al15": [5.37, 5.02, 0.51], "Al16": [1.55, 4.8, 7.58], "Al17": [7.13, 4.72, 5.48], "Al18": [10.1, 0.79, 10.67], "Al19": [1.89, 7.46, 0.78], "Al20": [8.29, 7.27, 4.02], "Al21": [7.85, 9.95, 4.78], "Al22": [5.95, 6.98, 3.01], "Al23": [2.87, 0.37, 9.79], "Al24": [0.23, 5.87, 2.11], "Al25": [1.54, 1.74, 7.71], "Al26": [4.91, 2.13, 0.48], "Al27": [2.73, 7.64, 8.69], "Al28": [7.89, 6.03, 0.9], "Al29": [6.01, 8.45, 6.64], "Al30": [8.56, 1.35, 2.71], "Al31": [9.77, 3.57, 4.16], "Al32": [2.48, 9.98, 6.29], "Al33": [5.62, 10.11, 9.77], "Al34": [0.95, 1.42, 2.79], "Al35": [4.57, 7.96, 0.97], "Al36": [2.71, 10.08, 2.18], "Al37": [9.54, 3.67, 7.27], "Al38": [4.51, 5.61, 7.4], "Al39": [10.14, 9.27, 2.44], "Al40": [4.81, 3.06, 5.75], "Al41": [7.15, 7.49, 9.43], "Al42": [9.93, 0.85, 5.75], "Al43": [10.46, 4.06, 10.46], "Al44": [6.22, 3.58, 8.28], "O45": [9.73, 6.1, 3.99], "O46": [8.01, 3.18, 8.09], "O47": [0.76, 10.31, 5.93], "O48": [9.71, 9.16, 8.56], "O49": [5.12, 10.07, 6.33], "O50": [7.03, 6.0, 4.34], "O51": [5.39, 2.39, 2.24], "O52": [5.5, 8.72, 2.36], "O53": [8.98, 8.91, 3.73], "O54": [2.1, 6.56, 4.51], "O55": [1.24, 0.91, 9.28], "O56": [1.8, 3.81, 10.6], "O57": [6.08, 3.57, 4.6], "O58": [1.96, 5.85, 1.54], "O59": [8.75, 4.0, 5.64], "O60": [3.99, 3.88, 0.65], "O61": [2.33, 10.07, 0.54], "O62": [8.89, 0.64, 4.27], "O63": [4.83, 7.33, 7.3], "O64": [8.72, 0.54, 9.47], "O65": [9.81, 9.76, 0.74], "O66": [3.24, 9.4, 4.8], "O67": [7.5, 0.5, 1.72], "O68": [6.82, 5.84, 10.0], "O69": [4.52, 6.76, 4.11], "O70": [0.61, 4.18, 2.72], "O71": [6.48, 0.24, 8.48], "O72": [6.27, 4.9, 6.99], "O73": [6.35, -0.06, 4.04], "O74": [3.4, 4.04, 3.31], "O75": [10.36, 2.04, 7.15], "O76": [5.26, 6.37, 12.15], "O77": [8.5, 10.51, 6.46], "O78": [2.94, 0.8, 7.09], "O79": [3.82, 1.87, 9.85], "O80": [7.62, 7.09, 2.31], "O81": [2.41, 2.12, 2.14], "O82": [4.13, 1.72, 4.85], "O83": [1.13, 10.33, 2.92], "O84": [2.72, 6.01, 7.96], "O85": [10.08, 7.45, 6.29], "O86": [6.79, 4.61, 1.56], "O87": [3.88, 4.59, 5.97], "O88": [6.04, 8.53, 10.32], "O89": [5.19, 0.34, 0.63], "O90": [4.09, 0.24, 2.92], "O91": [7.08, 8.35, 5.21], "O92": [0.41, 2.14, 4.32], "O93": [2.04, 8.68, 7.39], "O94": [2.98, 8.29, 2.2], "O95": [10.09, 1.34, 1.84], "O96": [8.33, 3.04, 3.17], "O97": [6.45, 2.78, 9.97], "O98": [4.09, 10.17, 8.88], "O99": [7.21, 8.49, 7.98], "O100": [10.36, 4.52, 8.72], "O101": [8.67, 7.4, 10.3], "O102": [3.35, 7.56, -0.3], "O103": [0.7, 4.76, 6.04], "O104": [5.34, 2.32, 7.24], "O105": [2.33, 3.29, 8.04], "O106": [1.25, 7.65, 9.76], "O107": [4.68, 4.48, 8.83], "O108": [9.48, 2.62, 10.47], "O109": [10.73, 7.66, 2.03], "As110": [9.52, 5.29, 1.0]}}, "gap_in_hse06_ev": 5.53, "gap_in_r2scan_ev": 4.41, "levels": [{"charges": "+1/0", "above_valence_edge_in_hse06_ev": 3.39, "below_conduction_edge_in_hse06_ev": 2.13, "above_valence_edge_in_r2scan_ev": 2.4}, {"charges": "0/−1", "above_valence_edge_in_hse06_ev": 3.63, "below_conduction_edge_in_hse06_ev": 1.9, "above_valence_edge_in_r2scan_ev": 2.82}], "vertical_levels": [{"from_charge": "+1", "to_charge": "0", "above_valence_edge_in_hse06_ev": 5.71, "below_conduction_edge_in_hse06_ev": -0.18, "notes_on_hse06": ["Here it lies within the conduction band."]}, {"from_charge": "0", "to_charge": "+1", "above_valence_edge_in_hse06_ev": 1.42, "below_conduction_edge_in_hse06_ev": 4.1}, {"from_charge": "0", "to_charge": "−1", "above_valence_edge_in_hse06_ev": 5.21, "below_conduction_edge_in_hse06_ev": 0.31}, {"from_charge": "−1", "to_charge": "0", "above_valence_edge_in_hse06_ev": 1.94, "below_conduction_edge_in_hse06_ev": 3.59}], "u_by_charge_in_hse06_ev": {"0": 0.24}, "states_in_hse06": [{"charge": "+1", "unpaired_electrons": 0, "carriers": "on or beside the defect", "lowest_of_the_charges_tried_at_fermi_levels": "below 3.39 eV", "formation_energy_in_r2scan_ev": 5.33, "correction_included_in_hse06_ev": 0.32, "bonds_of_the_added_As": "O at 2.05, Al at 2.41, Al at 2.46 Å", "new_bonds_between_anions": ["O101–As110 at 2.05 Å"], "other_minima": [{"uncorrected_energy_over_this_in_hse06_ev": 0.15, "unpaired_electrons": 0}], "unpaired_electrons_tried_in_either_method": [0, 2], "starts": {"HSE06": 2, "r²SCAN": 22}, "largest_force_ev_per_angstrom": 0.026, "relaxed_positions_of_atoms_that_moved_over_0.15_angstrom": {"Al1": [6.66, 3.07, 2.92], "Al6": [3.68, 2.29, 3.24], "Al7": [3.38, 7.81, 3.87], "Al8": [5.85, 0.28, 2.19], "Al10": [7.96, 2.19, 9.78], "Al13": [0.54, 6.4, 5.11], "Al14": [3.23, 5.28, 4.43], "Al15": [5.59, 4.96, 0.49], "Al16": [1.63, 4.66, 7.19], "Al17": [7.24, 4.45, 5.48], "Al20": [8.21, 7.32, 4.2], "Al22": [6.1, 6.1, 3.08], "Al26": [4.73, 2.3, 0.51], "Al27": [2.49, 7.5, 8.69], "Al28": [6.88, 7.9, 1.13], "Al30": [8.75, 1.67, 2.87], "Al31": [10.04, 3.75, 4.38], "Al35": [4.45, 8.07, 0.82], "Al37": [9.37, 3.38, 7.43], "Al41": [6.45, 7.19, 8.8], "Al43": [10.48, 4.16, 10.14], "Al44": [6.18, 3.76, 8.41], "O45": [9.75, 6.24, 4.07], "O46": [7.87, 3.05, 8.24], "O50": [7.16, 5.86, 4.54], "O51": [5.13, 2.29, 2.29], "O52": [5.75, 9.19, 1.68], "O54": [2.16, 6.75, 4.49], "O56": [1.75, 3.94, 10.48], "O57": [6.19, 3.27, 4.66], "O59": [8.9, 3.94, 5.84], "O60": [3.95, 4.04, 0.59], "O63": [5.18, 7.19, 7.43], "O64": [8.57, 0.52, 9.69], "O67": [7.29, 1.46, 2.01], "O68": [6.52, 5.59, 9.49], "O69": [4.54, 6.5, 3.94], "O72": [6.19, 4.71, 6.87], "O74": [3.23, 4.03, 3.28], "O76": [5.69, 6.65, 11.83], "O79": [3.69, 1.92, 9.91], "O80": [7.32, 7.33, 2.68], "O84": [2.66, 6.02, 7.72], "O85": [10.15, 7.35, 6.51], "O86": [6.22, 4.58, 2.16], "O88": [6.03, 8.4, 10.07], "O89": [5.34, 0.61, 0.48], "O94": [3.2, 8.29, 2.17], "O96": [8.48, 3.31, 3.37], "O97": [6.41, 3.06, 10.21], "O100": [10.42, 4.48, 8.35], "O101": [8.59, 7.45, 10.71], "O103": [1.04, 4.73, 5.51], "O106": [1.1, 7.59, 9.8], "O107": [4.49, 4.41, 8.65], "O108": [9.59, 2.63, 10.32], "O109": [10.85, 7.8, 2.13], "As110": [8.74, 5.58, 0.84]}}, {"charge": "0", "unpaired_electrons": 1, "carriers": "on or beside the defect", "lowest_of_the_charges_tried_at_fermi_levels": "above 3.39 eV and below 3.63 eV", "formation_energy_in_r2scan_ev": 7.73, "bonds_of_the_added_As": "Al at 2.34, Al at 2.57, Al at 2.59 Å", "atoms_with_most_spin": [{"atom": "As110", "spin": 0.69}], "unpaired_electrons_tried_in_either_method": [1], "starts": {"HSE06": 2, "r²SCAN": 25}, "largest_force_ev_per_angstrom": 0.027, "relaxed_positions_of_atoms_that_moved_over_0.15_angstrom": {"Al1": [6.78, 3.08, 2.91], "Al2": [4.97, 0.57, 7.75], "Al6": [3.76, 2.2, 3.3], "Al7": [3.41, 7.8, 3.89], "Al8": [6.04, 0.38, 2.09], "Al9": [9.56, 8.43, 10.05], "Al10": [7.99, 2.18, 9.82], "Al12": [8.02, 10.24, 8.22], "Al13": [0.5, 6.4, 5.23], "Al14": [3.12, 5.19, 4.5], "Al15": [5.65, 4.82, 0.49], "Al16": [1.65, 4.64, 7.21], "Al17": [7.33, 4.51, 5.45], "Al19": [1.13, 6.85, 0.36], "Al20": [8.13, 7.36, 4.03], "Al22": [5.98, 6.04, 3.04], "Al24": [0.69, 6.23, 2.63], "Al26": [4.63, 2.24, 0.55], "Al27": [2.17, 7.47, 8.51], "Al28": [6.59, 8.0, 1.04], "Al30": [8.87, 1.65, 2.81], "Al31": [10.12, 3.7, 4.34], "Al33": [5.63, 10.01, 10.09], "Al34": [1.11, 1.32, 2.71], "Al35": [3.76, 7.27, 0.83], "Al37": [9.39, 3.38, 7.45], "Al40": [5.04, 3.06, 5.88], "Al41": [6.55, 7.24, 9.06], "Al43": [10.52, 4.09, 10.21], "Al44": [6.2, 3.77, 8.44], "O45": [9.76, 6.4, 4.16], "O46": [7.91, 3.08, 8.29], "O47": [0.69, 10.21, 5.81], "O48": [9.56, 9.31, 8.54], "O49": [5.31, 10.14, 6.35], "O50": [7.18, 5.86, 4.43], "O51": [5.23, 2.26, 2.33], "O52": [6.57, 9.73, 1.05], "O54": [2.0, 6.73, 4.24], "O56": [1.85, 4.01, 10.5], "O57": [6.35, 3.27, 4.66], "O58": [2.34, 6.0, 1.56], "O59": [9.0, 4.01, 5.84], "O63": [5.28, 7.14, 7.44], "O64": [8.66, 0.57, 9.63], "O65": [9.69, 9.65, 0.72], "O66": [3.43, 9.21, 4.94], "O67": [7.41, 1.58, 1.91], "O68": [6.57, 5.48, 9.51], "O69": [4.48, 6.41, 4.04], "O70": [0.86, 4.45, 2.85], "O71": [6.46, 0.27, 8.77], "O72": [6.23, 4.64, 6.83], "O73": [6.3, -0.15, 3.82], "O76": [5.47, 6.4, 11.89], "O80": [7.0, 7.45, 2.63], "O82": [4.24, 1.76, 4.96], "O84": [2.63, 6.06, 7.57], "O85": [10.21, 7.28, 6.72], "O86": [6.43, 4.56, 2.09], "O88": [5.46, 8.17, 10.28], "O89": [4.84, 0.51, 0.71], "O90": [3.84, 0.29, 3.12], "O92": [0.51, 2.08, 4.21], "O94": [3.58, 8.4, 2.25], "O95": [10.19, 1.23, 1.78], "O96": [8.65, 3.3, 3.34], "O97": [6.39, 2.97, 10.26], "O99": [7.12, 8.63, 8.06], "O100": [10.45, 4.45, 8.39], "O101": [7.99, 7.65, 10.28], "O102": [2.69, 7.26, -0.53], "O103": [1.19, 4.76, 5.51], "O104": [5.37, 2.28, 7.42], "O106": [0.63, 7.46, 9.43], "O107": [4.49, 4.46, 8.65], "O108": [9.64, 2.6, 10.36], "O109": [11.14, 7.82, 2.11], "As110": [9.27, 5.62, 1.11]}}, {"charge": "−1", "unpaired_electrons": 0, "lowest_of_the_charges_tried_at_fermi_levels": "above 3.63 eV", "formation_energy_in_r2scan_ev": 10.55, "correction_included_in_hse06_ev": -0.06, "bonds_of_the_added_As": "Al at 2.31, Al at 2.35, Al at 2.47, Al at 2.73 Å", "unpaired_electrons_tried_in_either_method": [0], "starts": {"HSE06": 1, "r²SCAN": 12}, "largest_force_ev_per_angstrom": 0.035, "relaxed_positions_of_atoms_that_moved_over_0.15_angstrom": {"Al1": [6.81, 3.1, 2.9], "Al2": [4.98, 0.56, 7.76], "Al3": [2.37, 4.17, 1.71], "Al4": [3.19, 3.62, 9.48], "Al5": [0.22, 8.84, 7.04], "Al7": [3.44, 7.83, 3.91], "Al8": [5.93, 0.43, 2.14], "Al9": [9.57, 8.28, 10.13], "Al10": [7.98, 2.18, 9.85], "Al12": [8.02, 10.18, 8.24], "Al13": [0.56, 6.42, 5.2], "Al14": [3.28, 5.27, 4.44], "Al15": [5.67, 4.85, 0.47], "Al16": [1.54, 4.66, 7.22], "Al17": [7.31, 4.5, 5.45], "Al19": [1.15, 6.97, 0.31], "Al20": [8.15, 7.39, 4.05], "Al22": [6.07, 6.07, 3.01], "Al24": [0.38, 6.11, 2.43], "Al26": [4.63, 2.31, 0.52], "Al27": [2.33, 7.5, 8.47], "Al28": [6.55, 8.03, 1.05], "Al30": [8.86, 1.66, 2.84], "Al31": [10.17, 3.71, 4.44], "Al33": [5.59, 10.02, 10.13], "Al34": [1.1, 1.33, 2.75], "Al35": [3.74, 7.22, 0.89], "Al36": [2.83, 9.98, 2.14], "Al37": [9.36, 3.38, 7.48], "Al38": [4.47, 5.54, 7.26], "Al40": [5.02, 3.05, 5.87], "Al41": [6.51, 7.3, 9.07], "Al43": [10.48, 4.12, 10.28], "Al44": [6.2, 3.79, 8.43], "O45": [9.77, 6.42, 4.16], "O46": [7.88, 3.08, 8.31], "O47": [0.65, 10.19, 5.88], "O48": [9.53, 9.25, 8.59], "O49": [5.27, 10.15, 6.35], "O50": [7.21, 5.87, 4.42], "O51": [5.23, 2.33, 2.31], "O52": [6.43, 9.74, 1.15], "O54": [2.17, 6.73, 4.47], "O56": [1.81, 3.98, 10.54], "O57": [6.31, 3.29, 4.63], "O58": [2.36, 6.02, 1.55], "O59": [8.93, 3.95, 5.87], "O60": [3.99, 4.03, 0.6], "O63": [5.16, 7.16, 7.38], "O64": [8.65, 0.57, 9.64], "O65": [9.69, 9.62, 0.75], "O66": [3.42, 9.31, 4.88], "O67": [7.39, 1.58, 1.95], "O68": [6.54, 5.53, 9.49], "O69": [4.58, 6.48, 4.0], "O70": [0.85, 4.44, 2.87], "O71": [6.45, 0.21, 8.78], "O72": [6.21, 4.65, 6.83], "O73": [6.33, -0.08, 3.88], "O76": [5.53, 6.44, 11.89], "O79": [3.66, 1.98, 9.82], "O80": [7.07, 7.47, 2.61], "O84": [2.62, 6.01, 7.57], "O85": [10.26, 7.27, 6.71], "O86": [6.48, 4.59, 2.06], "O88": [5.4, 8.2, 10.27], "O89": [4.85, 0.61, 0.65], "O92": [0.54, 2.07, 4.27], "O94": [3.58, 8.39, 2.26], "O95": [10.18, 1.2, 1.82], "O96": [8.67, 3.3, 3.38], "O97": [6.39, 3.02, 10.26], "O99": [7.09, 8.59, 7.97], "O100": [10.39, 4.44, 8.44], "O101": [7.85, 7.82, 10.22], "O102": [2.77, 7.21, -0.55], "O103": [1.01, 4.71, 5.54], "O104": [5.37, 2.26, 7.4], "O106": [0.81, 7.67, 9.33], "O107": [4.48, 4.44, 8.63], "O109": [11.17, 7.8, 2.17], "As110": [9.28, 5.9, 0.87]}}]}